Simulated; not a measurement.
{"formula": "TiVIr6", "space_group": "P4/mmm", "property": "Mössbauer parameters", "of": {"nucleus": "193Ir"}, "method": {"name": "r²SCAN", "program": "dft", "known_error": "These runs use's own PAW data, which differ from the ground state's."}, "notes": ["Spin–orbit coupling is left out, which can move the gradients at and beside Ir. In our tests it moved some heavy elements' by next to nothing, and Bi's in Bi₂Se₃ by over half."], "caution": "Some of these results are doubtful; see the notes after them.", "structure": {"cell": {"a": 5.418, "c": 3.828}, "sites": [["Ti", "1a", 0, 0, 0], ["V", "1c", 0.5, 0.5, 0], ["Ir", "2f", 0, 0.5, 0], ["Ir", "4k", 0.2537, 0.2537, 0.5]], "relaxed_in": "r²SCAN", "starting_structure": "a calculated one from the Alexandria database"}, "values": {"sites": {"Ir1": {"isomer_shift_mm_per_s": 0.72, "quadrupole_splitting_mm_per_s": -0.71, "Vzz_1e21_V_per_m2": -4.58, "asymmetry": 0.14, "Vzz_axis": "along c"}, "Ir2": {"isomer_shift_mm_per_s": 0.73, "quadrupole_splitting_mm_per_s": -0.71, "Vzz_1e21_V_per_m2": -4.59, "asymmetry": 0.02, "Vzz_axis": "at right angles to c"}}, "mean_isomer_shift_mm_per_s": 0.73}, "ground_state": {"method": "r²SCAN", "program": "dft", "energy_above_hull_meV_per_atom": 0, "magnetic_order": "none"}, "notes_on_the_results": {"notes": ["The parameters are for atoms at rest. Velocities are for the γ ray of 73 keV. The splitting has the sign of eQVzz, for the ground level's tabulated quadrupole moment Q of +751 mb (Stone, IAEA, INDC(NDS)-0833, 2021). A site's number counts its element's sites in the structure's order.", "At Ir2, a coarser mesh of k-points changes the quadrupole splitting by 0.04 mm/s.", "By Löwdin's projections in the DFT code, Ir1's d orbitals hold 7.90 electrons, and dxy + dx²−y² − (dxz + dyz)/2 − dz² is +0.05, with z along the axis of Vzz; Ir2's d orbitals hold 7.90 electrons, and dxy + dx²−y² − (dxz + dyz)/2 − dz² is +0.05, with z along the axis of Vzz. These counts move charge from anions to cations, so they compare only between sites with like neighbours, and to about 0.03 electron. A positive imbalance makes Vzz more positive, but uneven p orbitals, which aren't counted, often outweigh it.", "The isomer shift is against Ir metal, from the density at the nucleus by a straight line that is fitted to the measured shifts of 7 sites. So few sites make the known error itself unsure, and five of them are complex ions, which we calculated in salts of our own choice."]}, "run_times": {"this_property": ["r²SCAN single point with electric field gradients (8 atoms, 3,388 k-points): 2.2 min on 4 vCPUs (Intel Xeon).", "r²SCAN single point with electric field gradients on a coarser k-mesh as a check (8 atoms, 1,584 k-points): 47 s on 4 vCPUs (Intel Xeon).", "r²SCAN single point (8 atoms, 784 k-points): 23 s on 4 vCPUs (AMD EPYC).", "Together these used 13 vCPU-minutes."]}}